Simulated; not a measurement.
{"formula": "LiAgC2", "space_group": "P-6m2", "property": "band gap under pressure", "method": {"name": "r²SCAN, from cells of slightly less and more volume with the shape and atoms relaxed, at 0 K", "program": "dft", "known_error": "In our tests of r²SCAN on nine mostly stiff crystals without moments, the gap's dE/d ln V was on average 1.0 eV from the measured one and its dE/dP 7 meV per GPa, though a soft crystal's error per GPa can be many times that."}, "notes": ["The remaining notes are on the crystal's structure and ground state.", "In an intermetallic compound, boride, carbide or silicide of a transition metal, the gap in r²SCAN can be too wide as well as too narrow."], "caution": "Some of these results are doubtful; see the notes after them.", "structure": {"cell": {"a": 3.773, "c": 5.316}, "sites": [["Li", "1a", 0, 0, 0], ["Ag", "1d", "1/3", "2/3", 0.5], ["C", "2h", "1/3", "2/3", 0.1165]], "relaxed_in": "r²SCAN", "starting_structure": "a calculated one from the Materials Project"}, "values": {"gap_slope_with_pressure_meV_per_GPa": -148, "gap_slope_with_log_volume_eV": 4.07, "least_direct_gap_slope_with_log_volume_eV": null, "hydrostatic_bulk_modulus_GPa": 27.5}, "ground_state": {"method": "r²SCAN", "program": "dft", "energy_above_hull_meV_per_atom": 428, "band_gap_eV": 1.51, "magnetic_order": "none"}, "notes_on_the_results": {"notes": ["With 2% less and more volume (steps of 0.02 in ln V), and the shape and atoms relaxed, the pressure changes by +0.58 and −0.52 GPa, which is a bulk modulus of 27.5 GPa. Each 1% of volume changes a by 0.47% and c by 0.06%.", "The r²SCAN gap changes by −82 meV when squeezed and by +80 meV when stretched, so dE/d ln V is 4.07 eV and dE/dP is −147.9 meV per GPa.", "The least direct gap changes by −61 meV when squeezed and by +37 meV when stretched. Those make no single slope. The squeezed side alone gives a dE/d ln V of 3.04 eV and the stretched side 1.85, and neither counts as a result."]}, "run_times": {"this_property": ["r²SCAN relaxation in a fixed cell, 5 runs (4 atoms, 700 k-points): from 11 s (1 step) to 17 s (4 steps) on 4 vCPUs (Intel Xeon), summing to 66 s.", "r²SCAN single point with band energies, 3 runs (4 atoms, 180 k-points, bands at 51 k-points): 7 to 8 s each on 4 vCPUs (Intel Xeon), summing to 22 s.", "Together these used 5.9 vCPU-minutes."]}}